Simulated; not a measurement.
{"material": "Tb on 3C-SiC(001)", "family": "contacts to silicon carbide", "design": {"semiconductor": "3C-SiC", "face": "(001)", "contact": "Tb"}, "name": "Tb on 3C-SiC(001)", "semiconductor": "3C-SiC", "semiconductor_face": "(001)", "contact": "Tb", "contact_structure": "hcp", "contact_space_group": "P6_3/mmc", "spin": "none, so any magnetic order is left out", "terminating_element": null, "segregated_element": null, "method": "Periodic cells of alternating semiconductor and contact, each with two interfaces and its own orientation of the contact, which takes the strain. The learned potential PET-MAD chose each cell's endings and arrangement. Our DFT code then relaxed all but the semiconductor's middle in r²SCAN (PAW, 480 eV). A barrier joins r²SCAN's Fermi level to the bulk's HSE06 band edges through the electrostatic potential in that middle, with spin–orbit coupling in the valence edge. It and the interface energy are means of the cell's two interfaces. The interface energy is against the bulk semiconductor and the strained contact, whose strain energy is the learned potential's, at the chemical potentials given, which are in the middle of any range that is left free, and against the pure element for any added atoms. That with no reservoir has each cell at the potentials that favour it least, of those that the two crystals allow. A relaxation has settled once its forces are under 0.12 eV/Å and the next step promises under 0.03 eV, or once they are under 0.35 eV/Å and two steps have gained under 0.03 eV.", "check_against_measurements": {"summary": "This method failed its comparison with measurements on such contacts. Against 8 published barriers of cleanly laid or reacted contacts on bare 6H-SiC, it was 0.39 eV off (root mean square), and 0.18 eV too high on average. Seven more, on oxygen-covered 3C-SiC, were 0.71 eV too low. Over all 15, the difference between two contacts was 0.51 eV off, which is worse than the 0.41 eV of predicting none, and had the right sign in only 12 of 23 pairs that differ by 0.2 eV or more. Most compounds, and interface energies, are unchecked. The calculated gaps are 0.11 to 0.14 eV under the measured ones in Hara's thesis (Kyoto University). So these values are this method's, and aren't known to be a real contact's.", "properties": {}}, "known_limit": "Where our DFT code holds a lanthanide's 4f shell in the core, it uses pslibrary's PAW files with an added f projector. That projector was set by agreement with VASP, so a repeat in VASP isn't wholly independent.", "notes": ["the 4f electrons of Tb are held in the core, as for a trivalent atom", "every interface is clean and at 0 K; the search lets the outer 3 to 4 Å of each crystal mix, which for a reactive metal can take up most or all of the contact, as that may be only 11 Å thick", "the search is short and can miss the lowest arrangement, and the barriers have no image lowering or band bending", "the k-mesh is shifted to leave out the zone's centre, so states at a band's very edge aren't sampled; a negative barrier means that the Fermi level lies in the band, and its size is rough", "VASP supplied the band edges' small steps from the k-mesh to the true extrema, and the spin–orbit shift", "the learned potential was given Y in place of Tb"], "caution": "Some of these results are doubtful; see the notes after them.", "electron_barrier_eV": 0.5, "hole_barrier_eV": 1.72, "hse06_band_gap_eV": 2.22, "interface_energy_J_per_m2": 0.71, "interface_energy_with_no_reservoir_J_per_m2": 0.81, "values_are": "means over the cells", "cells_without_a_result": 0, "barrier_standard_error_eV": 0.27, "barrier_standard_error_is": "from the 0.27 eV by which such a contact's cells usually scatter", "chemical_potentials_against_the_elements_eV": {"Si": -0.36, "C": -0.36, "Tb": 0.0}, "cells": [{"contact_face": "(0001)", "contact_strains_percent": [1.1, -2.7], "area_angstrom2": 56.9, "formula": "C58Si60Tb25", "electron_barrier_eV": 0.5, "hole_barrier_eV": 1.72, "interface_energy_J_per_m2": 0.71, "rough_electron_barriers_at_the_semiconductors_upper_and_lower_faces_from_the_field_in_its_middle_eV": [0.59, 0.41], "k_mesh": [6, 4, 1], "largest_force_eV_per_angstrom": 0.117, "relaxation_settled": true, "thickest_mixed_layer_angstrom": 1.8, "contact_atoms": 25, "contact_atoms_over_3.6_angstrom_from_the_semiconductors": 12, "structure_from_the_learned_potential": {"lattice_angstrom": [[-6.157, 0.0, 0.0], [-3.079, -9.236, 0.0], [-1.137, 0.645, 36.256]], "species": ["Tb", "Tb", "Tb", "Tb", "Tb", "C", "Tb", "Tb", "Tb", "Tb", "Tb", "Si", "Si", "Si", "Si", "Si", "Si", "C", "C", "C", "C", "C", "C", "Si", "Si", "Si", "Si", "Si", "Si", "C", "C", "C", "C", "C", "C", "Si", "Si", "Si", "Si", "Si", "Si", "C", "C", "C", "C", "C", "C", "Si", "Si", "Si", "Si", "Si", "Si", "C", "C", "C", "C", "C", "C", "Si", "Si", "Si", "Si", "Si", "Si", "C", "C", "C", "C", "C", "C", "Si", "Si", "Si", "Si", "Si", "Si", "C", "C", "C", "C", "C", "C", "Si", "Si", "Si", "Si", "Si", "Si", "C", "C", "C", "C", "C", "C", "Si", "Si", "Si", "Si", "Si", "Si", "C", "C", "C", "C", "C", "C", "Si", "Si", "Si", "Si", "Si", "Si", "C", "C", "C", "C", "C", "C", "Si", "Si", "Si", "Si", "Si", "Si", "C", "C", "C", "Tb", "Tb", "Tb", "Tb", "Tb", "Tb", "Tb", "Tb", "Tb", "Tb", "Tb", "Tb", "Tb", "Tb", "Tb"], "cartesian_positions_angstrom": [[-7.108, -8.812, -15.653], [-3.838, -3.45, -15.634], [-3.978, -7.22, -15.616], [-6.989, -5.091, -15.538], [-0.806, -1.639, -15.444], [-1.92, -3.39, -14.053], [-3.09, -1.56, -13.001], [-3.014, -5.225, -12.864], [-6.092, -6.954, -12.783], [-6.294, -3.287, -12.298], [-3.057, -8.99, -12.184], [-1.821, -1.536, -10.379], [-4.359, -1.543, -10.376], [-4.368, -4.68, -10.343], [-1.803, -4.691, -10.316], [-7.421, -7.614, -10.31], [-4.878, -7.625, -10.297], [-7.703, -9.218, -9.304], [-1.539, -3.088, -9.304], [-4.619, -3.092, -9.301], [-4.621, -9.222, -9.297], [-4.617, -6.143, -9.18], [-7.696, -6.152, -9.172], [-6.158, -3.077, -8.212], [-3.081, -9.233, -8.208], [-3.08, -3.089, -8.179], [-6.16, -9.219, -8.179], [-3.079, -6.179, -8.12], [-6.156, -6.121, -8.119], [-6.158, -1.538, -7.12], [-3.081, -1.536, -7.104], [-6.159, -7.694, -7.075], [-3.081, -7.724, -7.073], [-3.078, -4.611, -7.073], [-6.158, -4.581, -7.068], [-4.623, -1.538, -6.003], [-1.537, -1.538, -6.004], [-7.698, -7.704, -5.983], [-4.618, -7.706, -5.983], [-4.618, -4.605, -5.982], [-1.539, -4.605, -5.982], [-1.54, -3.069, -4.902], [-1.54, -0.006, -4.902], [-4.618, -3.069, -4.901], [-4.618, -0.006, -4.903], [-7.697, -6.155, -4.904], [-4.618, -6.156, -4.904], [-6.157, -6.157, -3.81], [-6.157, -3.079, -3.81], [-3.079, -6.157, -3.81], [-3.079, -3.079, -3.81], [-3.079, 0.0, -3.81], [0.0, 0.0, -3.81], [-6.157, -4.618, -2.721], [-6.157, -1.539, -2.721], [-3.079, -4.618, -2.721], [-3.079, -1.539, -2.721], [-6.157, -7.696, -2.721], [-3.079, -7.696, -2.721], [-4.618, -7.696, -1.633], [-4.618, -4.618, -1.633], [-7.696, -7.696, -1.633], [-1.539, -4.618, -1.633], [-1.539, -1.539, -1.633], [-4.618, -1.539, -1.633], [-4.618, -6.157, -0.544], [-4.618, -3.079, -0.544], [-7.696, -6.157, -0.544], [-1.539, -3.079, -0.544], [-1.539, 0.0, -0.544], [-4.618, 0.0, -0.544], [-3.079, -9.236, 0.544], [-3.079, -6.157, 0.544], [-6.157, -9.236, 0.544], [-6.157, -6.157, 0.544], [-6.157, -3.079, 0.544], [-3.079, -3.079, 0.544], [-3.079, -7.696, 1.633], [-3.079, -4.618, 1.633], [-6.157, -7.696, 1.633], [-6.157, -4.618, 1.633], [-6.157, -1.539, 1.633], [-3.079, -1.539, 1.633], [-4.618, -1.539, 2.721], [-7.696, -7.696, 2.721], [-1.539, -1.539, 2.721], [-4.618, -7.696, 2.721], [-4.618, -4.618, 2.721], [-1.539, -4.618, 2.721], [-7.696, -9.236, 3.81], [-7.696, -6.157, 3.81], [-4.618, -9.236, 3.81], [-4.618, -6.157, 3.81], [-4.618, -3.079, 3.81], [-1.539, -3.079, 3.81], [-3.08, -3.096, 4.9], [-6.156, -9.238, 4.891], [-6.156, -3.101, 4.908], [-3.078, -9.238, 4.891], [-3.08, -6.143, 4.9], [-6.156, -6.138, 4.908], [-6.153, -1.56, 5.961], [-6.152, -7.68, 5.961], [-3.08, -7.68, 5.963], [-3.08, -1.56, 5.963], [-3.086, -4.62, 6.034], [-6.161, -4.62, 6.068], [-7.691, -7.678, 7.026], [-1.534, -1.565, 7.028], [-4.617, -1.561, 7.04], [-4.616, -7.68, 7.041], [-1.573, -4.622, 7.171], [-4.597, -4.62, 7.174], [-7.683, -9.228, 8.041], [-1.526, -0.012, 8.042], [-7.707, -6.212, 8.222], [-1.551, -3.032, 8.221], [-4.608, -6.202, 8.252], [-4.61, -3.038, 8.251], [-6.134, -9.246, 9.092], [-6.135, 0.002, 9.093], [-6.166, -6.222, 9.33], [-6.168, -3.022, 9.328], [-3.063, -6.61, 9.351], [-3.066, -2.635, 9.352], [-6.183, -1.351, 10.408], [-6.186, -7.894, 10.409], [-6.267, -4.622, 10.476], [-4.056, -4.618, 11.505], [-4.086, -8.383, 11.648], [-4.086, -0.853, 11.649], [-7.138, -6.396, 11.975], [-0.977, -2.841, 11.976], [-5.018, -2.775, 14.819], [-5.029, -6.434, 14.814], [-2.027, -0.872, 14.823], [-8.18, -8.337, 14.838], [-2.011, -4.607, 14.899], [-4.091, -8.31, 17.715], [-7.155, -6.436, 17.718], [-4.069, -4.628, 17.729], [-1.002, -2.735, 17.688], [-4.061, -0.897, 17.748]]}, "structure_relaxed_in_r2scan": {"lattice_angstrom": [[-6.157, 0.0, 0.0], [-3.079, -9.236, 0.0], [-1.09, 0.627, 36.144]], "species": ["Tb", "Tb", "Tb", "Tb", "Tb", "C", "Tb", "Tb", "Tb", "Tb", "Tb", "Si", "Si", "Si", "Si", "Si", "Si", "C", "C", "C", "C", "C", "C", "Si", "Si", "Si", "Si", "Si", "Si", "C", "C", "C", "C", "C", "C", "Si", "Si", "Si", "Si", "Si", "Si", "C", "C", "C", "C", "C", "C", "Si", "Si", "Si", "Si", "Si", "Si", "C", "C", "C", "C", "C", "C", "Si", "Si", "Si", "Si", "Si", "Si", "C", "C", "C", "C", "C", "C", "Si", "Si", "Si", "Si", "Si", "Si", "C", "C", "C", "C", "C", "C", "Si", "Si", "Si", "Si", "Si", "Si", "C", "C", "C", "C", "C", "C", "Si", "Si", "Si", "Si", "Si", "Si", "C", "C", "C", "C", "C", "C", "Si", "Si", "Si", "Si", "Si", "Si", "C", "C", "C", "C", "C", "C", "Si", "Si", "Si", "Si", "Si", "Si", "C", "C", "C", "Tb", "Tb", "Tb", "Tb", "Tb", "Tb", "Tb", "Tb", "Tb", "Tb", "Tb", "Tb", "Tb", "Tb", "Tb"], "cartesian_positions_angstrom": [[-7.173, -8.808, -15.668], [-3.858, -3.417, -15.606], [-3.98, -7.177, -15.659], [-6.985, -5.061, -15.536], [-0.856, -1.585, -15.467], [-1.895, -3.375, -14.064], [-3.078, -1.541, -13.012], [-3.038, -5.219, -12.878], [-6.12, -7.019, -12.824], [-6.283, -3.304, -12.338], [-3.035, -8.988, -12.273], [-1.755, -1.537, -10.389], [-4.404, -1.545, -10.391], [-4.417, -4.686, -10.361], [-1.748, -4.694, -10.34], [-7.468, -7.619, -10.343], [-4.828, -7.633, -10.343], [-7.697, -9.226, -9.301], [-1.534, -3.089, -9.298], [-4.613, -3.092, -9.3], [-4.618, -9.228, -9.293], [-4.617, -6.157, -9.191], [-7.697, -6.157, -9.181], [-6.152, -3.078, -8.207], [-3.077, -9.237, -8.203], [-3.076, -3.092, -8.18], [-6.158, -9.226, -8.177], [-3.08, -6.185, -8.13], [-6.155, -6.126, -8.13], [-6.155, -1.54, -7.107], [-3.078, -1.541, -7.095], [-6.157, -7.696, -7.073], [-3.08, -7.724, -7.066], [-3.076, -4.618, -7.072], [-6.155, -4.589, -7.066], [-4.62, -1.54, -6.001], [-1.534, -1.54, -6.002], [-7.697, -7.705, -5.986], [-4.618, -7.706, -5.985], [-4.616, -4.608, -5.985], [-1.538, -4.608, -5.985], [-1.54, -3.073, -4.899], [-1.54, -0.006, -4.899], [-4.617, -3.073, -4.898], [-4.617, -0.005, -4.899], [-7.696, -6.157, -4.902], [-4.618, -6.157, -4.902], [-6.157, -6.157, -3.81], [-6.157, -3.079, -3.81], [-3.079, -6.157, -3.81], [-3.079, -3.079, -3.81], [-3.079, 0.0, -3.81], [0.0, 0.0, -3.81], [-6.157, -4.618, -2.721], [-6.157, -1.539, -2.721], [-3.079, -4.618, -2.721], [-3.079, -1.539, -2.721], [-6.157, -7.696, -2.721], [-3.079, -7.696, -2.721], [-4.618, -7.696, -1.633], [-4.618, -4.618, -1.633], [-7.696, -7.696, -1.633], [-1.539, -4.618, -1.633], [-1.539, -1.539, -1.633], [-4.618, -1.539, -1.633], [-4.618, -6.157, -0.544], [-4.618, -3.079, -0.544], [-7.696, -6.157, -0.544], [-1.539, -3.079, -0.544], [-1.539, 0.0, -0.544], [-4.618, 0.0, -0.544], [-3.079, -9.236, 0.544], [-3.079, -6.157, 0.544], [-6.157, -9.236, 0.544], [-6.157, -6.157, 0.544], [-6.157, -3.079, 0.544], [-3.079, -3.079, 0.544], [-3.079, -7.696, 1.633], [-3.079, -4.618, 1.633], [-6.157, -7.696, 1.633], [-6.157, -4.618, 1.633], [-6.157, -1.539, 1.633], [-3.079, -1.539, 1.633], [-4.618, -1.539, 2.721], [-7.696, -7.696, 2.721], [-1.539, -1.539, 2.721], [-4.618, -7.696, 2.721], [-4.618, -4.618, 2.721], [-1.539, -4.618, 2.721], [-7.696, -9.236, 3.81], [-7.696, -6.157, 3.81], [-4.618, -9.236, 3.81], [-4.618, -6.157, 3.81], [-4.618, -3.079, 3.81], [-1.539, -3.079, 3.81], [-3.081, -3.094, 4.904], [-6.158, -9.24, 4.893], [-6.157, -3.097, 4.911], [-3.079, -9.233, 4.893], [-3.081, -6.142, 4.904], [-6.157, -6.138, 4.911], [-6.157, -1.552, 5.96], [-6.156, -7.685, 5.96], [-3.083, -7.678, 5.966], [-3.083, -1.559, 5.966], [-3.086, -4.618, 6.033], [-6.164, -4.618, 6.063], [-7.693, -7.675, 7.033], [-1.536, -1.562, 7.034], [-4.625, -1.558, 7.046], [-4.625, -7.679, 7.047], [-1.574, -4.618, 7.174], [-4.601, -4.619, 7.175], [-7.686, -9.226, 8.045], [-1.529, -0.01, 8.047], [-7.71, -6.21, 8.222], [-1.554, -3.026, 8.222], [-4.62, -6.199, 8.246], [-4.621, -3.039, 8.245], [-6.139, -9.256, 9.105], [-6.138, 0.016, 9.102], [-6.179, -6.214, 9.341], [-6.179, -3.024, 9.34], [-3.069, -6.578, 9.354], [-3.071, -2.657, 9.354], [-6.181, -1.351, 10.411], [-6.185, -7.888, 10.414], [-6.267, -4.619, 10.471], [-4.077, -4.618, 11.539], [-4.047, -8.375, 11.667], [-4.05, -0.865, 11.678], [-7.096, -6.418, 12.044], [-0.929, -2.823, 12.044], [-4.939, -2.779, 14.837], [-4.953, -6.433, 14.832], [-1.967, -0.855, 14.847], [-8.124, -8.364, 14.879], [-1.958, -4.607, 14.957], [-4.08, -8.296, 17.635], [-7.132, -6.441, 17.65], [-4.063, -4.624, 17.694], [-1.005, -2.722, 17.593], [-4.056, -0.903, 17.718]]}}], "notes_on_the_results": {"notes": ["in its cell the two crystals have mixed, so the interface isn't abrupt: the barrier there is that of the mixed layer found, and not of the contact's own crystal and face, and the interface energy includes the heat of that reaction, as far as this thin cell and short search let it go", "the search could add or remove atoms at the chemical potentials given, as if from a reservoir, and the interface energy includes what that gained; had the two crystals been their only source, with pure elements left over, the same cells would give 0.81 J/m², or less if those elements reacted in turn"]}, "run_times": ["structure search with the learned potential PET-MAD (143 atoms): 782 s on 16 vCPUs (AMD EPYC).", "r²SCAN relaxation in our DFT code (143 atoms): 105 s on 16 vCPUs (Intel Xeon).", "r²SCAN single point in our DFT code (143 atoms): 480 s on 16 vCPUs (AMD EPYC)."]}